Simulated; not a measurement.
{"material": "amorphous SiO₂/largely crystalline HfO₂ with an oxide layer of 50% Be and 50% Ti", "family": "dipole layers between amorphous silica and largely crystalline hafnia", "design": {"dopant": "Ti", "codopant": "Be", "share": 50}, "added_cations_1e14_per_cm2": {"Be": 3.63, "Ti": 3.63}, "method": "Learned potentials made this structure. NEP89 quenched the two films, and PET-MAD relaxed them, and then, with every mass set to 25 u, melted the middle of the stack at 5000 K, held it at 3200 K for 4.5 ps, cooled it to 1400 K in 9 ps and then to 100 K, and relaxed it. r²SCAN at 500 eV (PAW, Γ point, dipole correction) then relaxed it for up to 12 steps, towards 0.12 eV/Å. Atoms tagged 0 stayed where the potentials put them, and those tagged 2 moved as one body. The undoped stacks' and crystalline oxides' values were calculated beforehand in the DFT code, with the same PAW files. A threshold shift is the vacuum step of a blank, which is the same stack with a layer of HfO₂, less this stack's.", "check_against_measurements": "This method missed its check: for six elements, differences between mean shifts were 0.32 V off, where 0.25 was allowed and predicting no change gives 0.44. That supports a large change's direction, and not its size. The other quantities are unchecked. No measured shift was compared for Be. Measured with Ti alone, in other stacks: about +0.25 V for 1 nm of its oxide (Maeng et al., Applied Physics Letters 96, 082905, 2010).", "limits": "There is no silicon channel, gate metal or fixed charge, and the layer was put at the interface by hand. The potentials have no explicit long-range electrostatics. PET-MAD's energies favour large dipoles more than r²SCAN's do, so it probably exaggerates differences between layers. The slab's free faces can set its gap. The melt's height is fixed by an assumed volume for each oxide, which the added thickness mostly repeats.", "note": "This is one small glass. Its step scatters from glass to glass by 0.6 to 1.2 V, depending on the layer, so only the mean of many is a prediction. A state's shares are as the DFT code divides it among the atoms, and another division would give other shares.", "zero_of_the_shifts": "The blank only adds HfO₂ to HfO₂, which should shift nothing, yet its vacuum step lies 0.26 ± 0.05 V from that of the stack with no layer, for an unknown cause. So the zero of these shifts is unsure by about that much, and those from the blank were mostly more negative than the measured ones.", "threshold_shift_of_all_cells_V": {"mean": 0.081, "standard_error": 0.068, "cells": 128, "mean_from_the_stack_with_no_layer": 0.345}, "r2SCAN": {"vacuum_step_hafnia_less_silica_eV": -1.505, "slab_gap_eV": 3.527, "highest_filled_state_shares": {"Si": 0.0, "O": 0.95, "Hf": 0.05, "Ti": 0.0, "Be": 0.0}, "lowest_empty_state_shares": {"Si": 0.0, "O": 0.2, "Hf": 0.02, "Ti": 0.77, "Be": 0.01}, "threshold_shift_V": 0.238, "largest_force_left_eV_per_angstrom": 0.113, "dopants": {"Be": {"effective_coordination_number": 2.92, "oxygen_bond_angstrom": 1.543, "share_of_its_oxygens_on_Si": 0.36, "share_of_its_oxygens_on_Hf": 0.36}, "Ti": {"effective_coordination_number": 3.84, "oxygen_bond_angstrom": 1.837, "share_of_its_oxygens_on_Si": 0.27, "share_of_its_oxygens_on_Hf": 0.53}}, "Si_O_Si_bridges": 46, "oxygens_on_one_Si": 5, "O_O_bonds": 0}, "structure_from_the_learned_potentials": {"cell_angstrom": [10.5, 10.5, 28.0], "elements": "Si O Si O O O O O O Si O O Si O O O Si O O O Si O O O Si O O O O O Si O Si Si Si Si Si Si O O O O O Si Si O O O Si O O Si O Si Si O O Si O Si O O O O Si O O O O O Si O O O O Hf O O O O Hf O O Hf O Hf Hf O O O O O Hf O Hf O Hf O Hf Hf Hf O Hf O Hf O Hf O Hf O O Hf O O Hf O Hf O O O O O O Hf Hf Hf Hf O O O O Hf O O O O O O O O O Hf O O Ti Ti Ti Be Be O O O O Ti O O O Be O Be O O O O", "tags": "11010110011110111000000011111010111100011100100100101001100110111001000112222112122212121111211211121212221122211211221112111221122222221111221211111111111111111111", "positions_angstrom": [[10.48, 1.902, 13.356], [8.961, 1.655, 12.753], [9.562, 9.841, 6.374], [10.076, 4.836, 11.01], [8.583, 8.67, 5.766], [0.729, 2.706, 12.167], [3.021, 10.436, 12.166], [3.155, 3.699, 7.929], [9.185, 4.072, 5.67], [3.499, 5.522, 11.351], [2.861, 0.531, 9.599], [9.998, 10.342, 11.341], [7.688, 7.868, 9.543], [2.905, 9.26, 7.662], [3.367, 8.62, 10.393], [6.14, 3.159, 10.128], [2.546, 9.464, 9.255], [1.441, 1.63, 7.365], [7.373, 2.01, 5.849], [2.531, 6.176, 7.379], [7.741, 3.559, 6.3], [5.068, 5.57, 7.659], [2.299, 7.861, 5.439], [6.284, 1.317, 8.12], [3.72, 0.782, 10.948], [1.255, 3.162, 9.674], [8.876, 8.943, 9.672], [4.784, 4.666, 11.814], [7.417, 10.193, 11.958], [8.574, 0.166, 7.391], [6.041, 9.5, 11.457], [7.752, 3.458, 7.956], [3.404, 8.509, 12.073], [7.122, 2.386, 9.1], [5.272, 3.171, 11.512], [8.596, 0.721, 11.474], [7.122, 0.737, 6.864], [2.515, 6.272, 5.762], [0.587, 4.054, 7.385], [0.597, 7.957, 15.426], [3.882, 2.344, 11.253], [3.533, 5.678, 9.743], [2.121, 0.061, 5.461], [1.067, 1.28, 5.796], [9.222, 6.203, 11.189], [4.037, 5.784, 5.285], [10.129, 0.573, 5.462], [1.006, 9.1, 9.579], [3.575, 5.255, 8.214], [0.416, 9.106, 6.886], [4.243, 8.223, 15.407], [7.108, 8.424, 6.465], [8.186, 6.293, 12.387], [5.492, 5.781, 6.099], [1.964, 9.177, 6.336], [6.434, 8.273, 10.475], [5.022, 8.898, 12.617], [1.657, 3.068, 8.101], [7.347, 8.009, 8.025], [0.899, 3.879, 11.093], [8.327, 6.419, 9.846], [6.373, 9.893, 6.306], [3.568, 6.878, 12.17], [2.074, 4.828, 11.666], [10.226, 8.953, 10.525], [0.985, 2.749, 5.087], [1.237, 5.369, 5.214], [8.17, 1.572, 10.116], [6.233, 7.219, 5.833], [6.572, 4.59, 5.773], [0.334, 4.105, 5.784], [10.278, 7.519, 11.363], [2.313, 1.573, 17.283], [2.351, 8.21, 21.093], [0.588, 3.276, 22.908], [4.1, 7.096, 21.379], [5.846, 5.69, 20.894], [0.566, 9.591, 18.999], [4.128, 9.529, 18.956], [7.604, 0.469, 22.844], [5.824, 0.179, 18.79], [4.096, 3.28, 22.906], [0.595, 0.467, 22.85], [4.094, 1.845, 21.381], [7.594, 2.847, 15.424], [0.6, 7.093, 21.386], [9.366, 5.479, 18.783], [7.592, 3.279, 22.904], [7.571, 6.84, 19.225], [9.387, 1.648, 17.357], [2.32, 9.186, 17.298], [0.631, 1.605, 19.228], [9.343, 4.429, 22.481], [9.318, 9.318, 17.218], [5.857, 5.388, 18.765], [2.339, 0.433, 20.896], [9.338, 0.195, 18.779], [4.019, 4.26, 18.913], [7.54, 2.779, 17.55], [2.342, 4.428, 22.481], [2.354, 0.161, 18.774], [5.844, 2.961, 21.086], [0.509, 8.142, 17.466], [4.093, 5.72, 22.847], [0.59, 1.843, 21.379], [4.106, 8.528, 22.908], [7.669, 8.12, 17.551], [0.63, 6.824, 19.181], [5.845, 4.43, 22.475], [7.6, 8.529, 22.906], [5.851, 8.213, 21.084], [4.007, 8.098, 17.452], [0.587, 4.256, 18.884], [9.343, 5.689, 20.9], [2.353, 5.387, 18.812], [9.902, 5.728, 14.25], [9.353, 9.681, 22.477], [9.354, 8.211, 21.092], [5.86, 3.978, 17.323], [4.111, 1.56, 19.181], [9.407, 4.161, 16.949], [0.605, 8.526, 22.913], [9.297, 6.812, 17.31], [4.137, 2.79, 17.391], [0.633, 2.736, 17.52], [7.596, 1.845, 21.375], [5.853, 9.678, 22.476], [6.043, 6.599, 17.106], [2.131, 5.83, 14.661], [5.848, 0.436, 20.894], [7.591, 5.721, 22.853], [7.6, 7.096, 21.38], [4.097, 0.469, 22.849], [2.341, 2.957, 21.096], [9.349, 0.436, 20.889], [2.336, 5.685, 20.898], [5.849, 9.263, 17.094], [7.561, 9.555, 18.999], [4.142, 6.799, 19.141], [5.891, 1.494, 17.274], [0.594, 5.718, 22.858], [2.352, 9.678, 22.481], [7.576, 1.566, 19.24], [9.342, 2.963, 21.087], [0.982, 6.98, 14.061], [9.034, 4.182, 15.167], [5.993, 2.142, 14.598], [1.758, 10.151, 13.101], [6.73, 6.426, 15.678], [6.031, 2.587, 12.811], [5.931, 0.32, 14.65], [7.53, 5.407, 14.882], [4.514, 2.738, 15.354], [5.744, 9.083, 15.101], [7.18, 7.919, 15.331], [5.222, 0.192, 10.729], [2.302, 4.115, 16.94], [2.334, 5.439, 16.09], [7.703, 4.3, 18.947], [8.434, 6.149, 13.83], [10.276, 2.905, 14.656], [0.806, 0.597, 13.749], [2.42, 6.604, 17.175], [1.986, 8.555, 13.036]]}, "structure_after_r2SCAN": {"cell_angstrom": [10.5, 10.5, 28.0], "elements": "Si O Si O O O O O O Si O O Si O O O Si O O O Si O O O Si O O O O O Si O Si Si Si Si Si Si O O O O O Si Si O O O Si O O Si O Si Si O O Si O Si O O O O Si O O O O O Si O O O O Hf O O O O Hf O O Hf O Hf Hf O O O O O Hf O Hf O Hf O Hf Hf Hf O Hf O Hf O Hf O Hf O O Hf O O Hf O Hf O O O O O O Hf Hf Hf Hf O O O O Hf O O O O O O O O O Hf O O Ti Ti Ti Be Be O O O O Ti O O O Be O Be O O O O", "tags": "11010110011110111000000011111010111100011100100100101001100110111001000112222112122212121111211211121212221122211211221112111221122222221111221211111111111111111111", "positions_angstrom": [[10.668, 1.968, 13.357], [9.142, 1.759, 12.73], [9.562, 9.841, 6.374], [10.104, 4.855, 11.046], [8.583, 8.67, 5.766], [0.908, 2.798, 12.188], [3.208, 10.503, 12.142], [3.155, 3.699, 7.929], [9.185, 4.072, 5.67], [3.569, 5.602, 11.324], [2.94, 0.578, 9.574], [10.075, 10.397, 11.318], [7.815, 7.903, 9.501], [2.905, 9.26, 7.662], [3.539, 8.689, 10.322], [6.154, 3.241, 10.036], [2.634, 9.508, 9.243], [1.441, 1.63, 7.365], [7.373, 2.01, 5.849], [2.531, 6.176, 7.379], [7.741, 3.559, 6.3], [5.068, 5.57, 7.659], [2.299, 7.861, 5.439], [6.284, 1.317, 8.12], [3.838, 0.852, 10.893], [1.267, 3.196, 9.676], [9.021, 8.958, 9.612], [4.831, 4.726, 11.799], [7.533, 10.287, 11.96], [8.574, 0.166, 7.391], [6.189, 9.602, 11.383], [7.752, 3.458, 7.956], [3.528, 8.582, 11.987], [7.137, 2.397, 9.082], [5.329, 3.25, 11.432], [8.705, 0.82, 11.473], [7.122, 0.737, 6.864], [2.515, 6.272, 5.762], [0.587, 4.054, 7.385], [0.546, 8.073, 15.009], [3.943, 2.416, 11.188], [3.587, 5.734, 9.721], [2.121, 0.061, 5.461], [1.067, 1.28, 5.796], [9.27, 6.24, 11.145], [4.037, 5.784, 5.285], [10.129, 0.573, 5.462], [1.125, 9.111, 9.635], [3.575, 5.255, 8.214], [0.416, 9.106, 6.886], [4.226, 8.355, 15.016], [7.108, 8.424, 6.465], [8.13, 6.444, 12.228], [5.492, 5.781, 6.099], [1.964, 9.177, 6.336], [6.592, 8.357, 10.45], [5.175, 8.962, 12.538], [1.657, 3.068, 8.101], [7.347, 8.009, 8.025], [0.97, 3.951, 11.085], [8.493, 6.458, 9.739], [6.373, 9.893, 6.306], [3.724, 6.967, 12.114], [2.105, 4.976, 11.595], [10.32, 8.995, 10.538], [0.985, 2.749, 5.087], [1.237, 5.369, 5.214], [8.213, 1.634, 10.116], [6.233, 7.219, 5.833], [6.572, 4.59, 5.773], [0.334, 4.105, 5.784], [10.352, 7.552, 11.406], [2.332, 1.745, 16.844], [2.377, 8.394, 20.662], [0.614, 3.46, 22.477], [4.126, 7.28, 20.948], [5.872, 5.873, 20.463], [0.582, 9.76, 18.582], [4.141, 9.724, 18.541], [7.63, 0.653, 22.414], [5.844, 0.35, 18.336], [4.122, 3.464, 22.475], [0.62, 0.651, 22.419], [4.12, 2.029, 20.95], [7.666, 2.942, 15.077], [0.626, 7.277, 20.955], [9.383, 5.656, 18.365], [7.618, 3.463, 22.473], [7.58, 7.03, 18.795], [9.38, 1.827, 16.98], [2.331, 9.364, 16.879], [0.661, 1.778, 18.781], [9.368, 4.613, 22.05], [9.333, 9.496, 16.796], [5.857, 5.558, 18.364], [2.364, 0.617, 20.465], [9.364, 0.369, 18.36], [4.024, 4.45, 18.516], [7.563, 2.969, 17.197], [2.368, 4.612, 22.05], [2.356, 0.347, 18.34], [5.87, 3.144, 20.655], [0.528, 8.32, 17.051], [4.118, 5.904, 22.416], [0.616, 2.026, 20.948], [4.132, 8.712, 22.477], [7.684, 8.305, 17.137], [0.66, 7.004, 18.756], [5.871, 4.614, 22.044], [7.626, 8.713, 22.474], [5.876, 8.397, 20.653], [4.036, 8.274, 17.066], [0.6, 4.433, 18.404], [9.369, 5.873, 20.469], [2.353, 5.56, 18.389], [9.886, 5.779, 13.948], [9.379, 9.865, 22.046], [9.38, 8.394, 20.661], [5.874, 4.142, 16.934], [4.149, 1.748, 18.739], [9.35, 4.35, 16.589], [0.631, 8.71, 22.482], [9.317, 6.991, 16.902], [4.125, 2.984, 16.988], [0.648, 2.902, 17.003], [7.621, 2.029, 20.944], [5.879, 9.862, 22.045], [5.976, 6.775, 16.721], [2.114, 5.952, 14.26], [5.873, 0.62, 20.463], [7.617, 5.905, 22.422], [7.626, 7.28, 20.949], [4.123, 0.653, 22.418], [2.367, 3.141, 20.665], [9.374, 0.62, 20.458], [2.362, 5.868, 20.467], [5.871, 9.41, 16.689], [7.581, 9.739, 18.58], [4.15, 6.991, 18.745], [5.935, 1.666, 16.792], [0.62, 5.902, 22.427], [2.377, 9.862, 22.05], [7.566, 1.74, 18.83], [9.368, 3.147, 20.656], [0.947, 7.081, 13.665], [9.028, 4.268, 14.828], [5.994, 2.214, 14.427], [1.919, 10.221, 13.035], [6.684, 6.554, 15.342], [6.182, 2.64, 12.646], [5.888, 0.411, 14.334], [7.53, 5.498, 14.673], [4.465, 2.893, 14.97], [5.738, 9.15, 14.63], [7.198, 8.0, 14.917], [5.349, 0.28, 10.666], [2.35, 4.295, 16.519], [2.377, 5.618, 15.687], [7.711, 4.492, 18.579], [8.409, 6.31, 13.672], [10.493, 2.96, 14.679], [0.977, 0.65, 13.715], [2.449, 6.78, 16.752], [2.056, 8.641, 12.826]]}, "run_times": ["melt and quench of 2 cells with the learned potential PET-MAD, 64 runs (164 atoms): 2,217 to 6,527 s each on 4 vCPUs (AMD EPYC, Intel Xeon).", "r²SCAN relaxation, 128 runs (164 atoms): 104 to 839 s each on 16 vCPUs (AMD EPYC, Intel Xeon).", "HSE06 single point, 4 runs (164 atoms): 380 to 562 s each on 16 vCPUs (AMD EPYC)."]}